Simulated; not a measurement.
{"formula": "AgIn2SbTe2", "space_group": "Cmc2_1", "property": "point defect", "of": {"defect": "Sn on In's site"}, "method": {"name": "r²SCAN+rVV10 supercell at one k-point, searched from several starting structures in PBEsol, corrected for its size, and set against HSE06's band edges", "program": "VASP 6.6.1, with our DFT code for the band edges and the permittivity, and pydefect 0.10.1 for the correction"}, "notes": ["Charges from +1 to −1 were calculated, in a supercell of 48 atoms whose images lie 10.9 Å apart. There, at one mean-value k-point, away from Γ, VASP relaxed eleven defect structures with PBEsol, and then, with r²SCAN+rVV10, the best at each charge that the defect held. A relaxation stops, often at its first step in the second functional, once it is predicted to gain under 4 meV more in the first or 8 meV in the second, and that gain is counted. One that runs out of steps may have up to 50 meV left. The size correction (after Kumagai and Oba) uses a static permittivity of 13.1 to 16.0 by axis, from our DFT code's perturbation theory with r²SCAN. That functional gives this crystal a direct gap of only 0.37 eV, so the permittivity is a rough one, from a coarse k-mesh that avoids the points of high symmetry.", "The remaining notes are on the crystal's structure and ground state.", "r²SCAN+rVV10 puts Cu's and Ag's filled d levels too high, so such a compound's gap is typically 0.6 to 1.1 eV too narrow, and can close."], "caution": "Some of these results are doubtful; see the notes after them.", "structure": {"cell": {"a": 13.727, "b": 7.895, "c": 7.571}, "sites": [["Ag", "4a", 0, 0.1789, 0], ["In", "8b", 0.154, 0.3202, 0.4859], ["Sb", "4a", 0, 0.1376, 0.3532], ["Te", "8b", 0.168, 0.3369, 0.8666]], "relaxed_in": "r²SCAN+rVV10", "starting_structure": "a calculated one from the Alexandria database"}, "values": {"host_band_gap_eV": 0.47, "stable_charges": [1, 0, -1], "transition_levels": [{"charges": "+1/0", "above_valence_band_eV": 0.26, "below_conduction_band_eV": 0.21}, {"charges": "0/-1", "above_valence_band_eV": 0.31, "below_conduction_band_eV": 0.16}], "formation_energy_with_fermi_level_at_valence_band_top_eV": {"+1": 0.49, "0": 0.75, "-1": 1.06}, "formation_energy_with_fermi_level_in_mid_gap_eV": 0.73, "growth_for_these_energies": {"favours_the_defect": "most", "chemical_potentials_from_elements_at_0_K_eV": {"Sn": -0.09, "In": -0.4}, "in_equilibrium_with": ["the phases into which the crystal would decompose, in its place", "solid InTe (structure by analogy)", "solid SnTe from the Materials Project"]}, "unpaired_electrons": {"+1": 0, "0": 1, "-1": 0}, "capture_of_a_carrier": {"charge_before": 0, "captures": "hole", "zero_phonon_line_eV": 0.26, "relaxation_energy_eV": 0.13, "mean_phonon_energy_meV": 12, "huang_rhys_factor": 11.5, "classical_barrier_to_nonradiative_capture_eV": 0.03, "emission_peak_if_radiative_eV": null, "emission_width_at_300_K_eV": null}}, "ground_state": {"method": "r²SCAN+rVV10", "program": "our DFT code", "energy_above_hull_meV_per_atom": 85, "magnetic_order": "none"}, "notes_on_the_results": {"notes": ["Aligned by the mean electrostatic potential, HSE06's valence-band top lies 0.17 eV below r²SCAN+rVV10's, and its conduction-band bottom 0.07 eV above r²SCAN+rVV10's, whose gap is 0.23 eV with the supercell's settings. These values leave out spin–orbit coupling, which narrows the ground state's gap by 0.08 eV. Unless it is said below, a deep level stays put while those edges move, so its depth changes by that edge's shift.", "At a charge of +1, it has 1 Sb at 2.79 Å and 3 Te at 2.84 to 2.90 Å, where In had 1 Sb at 2.75 Å and 3 Te at 2.86 to 2.89 Å. At a charge of 0, with one unpaired electron and 64% of the atoms' spin on one Sn, two Te and one Sb, it has 1 Sb at 2.85 Å and 3 Te at 2.94 to 3.03 Å, where In had 1 Sb at 2.75 Å and 3 Te at 2.86 to 2.89 Å. At a charge of −1, it has 1 Sb at 2.92 Å and 3 Te at 3.04 to 3.15 Å, where In had 1 Sb at 2.75 Å and 3 Te at 2.86 to 2.89 Å, and lies 0.7 Å off the site.", "These energies put the crystal 85 meV per atom above its competing phases of other formulas, so it is taken as level with them, which narrows the chemical potentials' range or fixes them.", "At a charge of 0 the defect can capture a hole from the valence-band top, which frees 0.26 eV. The atoms then move, by 4.7 amu^½ Å in mass-weighted distance, and give 0.13 eV to phonons, so the emission peaks at 0.13 eV. By the forces that set off that motion, the phonons' mean energy is 12 meV, and so the Huang–Rhys factor is 11. That makes the band 0.09 eV wide at half its height in the cold, and 0.20 eV at 300 K. The two states' parabolas cross 0.03 eV up, which is the classical barrier to capture without light. Any error in HSE06's gap passes into these energies. Stiff modes rule the phonons' mean energy, so the Huang–Rhys factor is a lower bound. By these energies so much of what the capture frees goes to phonons that it would hardly give light, so its peak and width are only for information. In our tests in GaN, this method's emission peaks were 0.15 to 0.9 eV too low.", "Not every starting structure settled in the search for a distortion that traps an electron at a charge of +1, so a lower state at a charge of 0 may have been missed.", "No growth is in equilibrium with so unstable a crystal. Its own atoms' chemical potentials are on average 0.08 eV higher than those that are used, and one element's may be many times that, which would shift the formation energies, but not the levels.", "The charge 0 is stable by only 0.03 eV, which is within this method's error, so it may not be stable at all. Only the nearest neighbours are listed, so longer bonds may be left out."], "on_the_method": {"known_error": "Twenty donors' levels were 0.15 eV from measured ones on average, but the seven deeper than 0.1 eV were 0.4 off and the worst 1.4; formation energies were 0.5 eV off for Schottky and Frenkel pairs, nearly all in halides, and a like calculation of neutral oxygen vacancies was 0.8 eV off."}}, "run_times": {"this_property": ["Our DFT code, r²SCAN single point, 2 runs (12 atoms): 17 s (3×3×3 k-mesh) and 32 s (96 k-points) on 4 vCPUs (AMD EPYC).", "Our DFT code, r²SCAN single point with band energies (12 atoms, 72 k-points, bands at 76 k-points): 24 s on 16 vCPUs (AMD EPYC).", "Our DFT code, r²SCAN single point with band energies, 5 runs (12 atoms, 72 k-points): from 34 s (bands at 7 k-points) to 37 s (bands at 10 k-points) on 4 vCPUs (AMD EPYC), summing to 2.9 min.", "Our DFT code, HSE06 single point with band energies, 2 runs (12 atoms, 36 k-points): 3.8 min (bands at 4 k-points) and 5.8 min (bands at 3 k-points) on 16 vCPUs (Intel Xeon).", "Our DFT code, HSE06 single point (12 atoms, 36 k-points): 4.2 min on 16 vCPUs (Intel Xeon).", "Our DFT code, r²SCAN single point with band energies (12 atoms, 60 k-points, bands at 4 k-points): 22 s on 4 vCPUs (Intel Xeon).", "Our DFT code, r²SCAN DFPT permittivity and Born charges with their ground state (12 atoms, 3×3×3 k-mesh): 3.1 min on 16 vCPUs (AMD EPYC).", "Our DFT code, r²SCAN DFPT Γ-point phonons with their ground state (12 atoms, 3×3×3 k-mesh): 54 min on 16 vCPUs (Intel Xeon).", "pydefect, finite-size charge corrections, 12 runs: 2 to 4 s each on 4 vCPUs (Intel Xeon), summing to 33 s.", "Its runs, timed or not, include those on the perfect crystal, and any on an element, but not those behind its hull of competing phases."]}}